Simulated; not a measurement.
{"formula": "CoMn5O12", "space_group": "C2/m", "property": "magnetic ordering temperature, exchange couplings and magnons", "method": {"name": "r²SCAN+U+rVV10 (U = 2.3 eV on Co and 1.7 eV on Mn) fit to collinear orders' energies, with a classical Monte Carlo", "program": "The DFT code and UppASD 6.0.2", "known_error": "On oxides and fluorides with a U it was mostly too low, and came within a quarter of the measured ordering temperature for 7 of 9 in our first test but only 1 of 11 in a second, where it gave 0.1 to 2 times the measured one, and it was far too high for a ferromagnetic iodide."}, "notes": ["The Curie–Weiss temperature is much rougher than an ordering temperature, and can have the wrong sign where couplings compete.", "A coupling's neighbours are the number of such pairs that an atom of its first site has, on average.", "With a U the couplings and magnons may still be too strong. Classical spins order too low, which can hide that in the temperature.", "An element's sites are numbered as they come in the structure.", "The remaining notes are on the crystal's structure and ground state.", "In our tests on oxides, the gap in r²SCAN with a U missed measured ones by 0.5 eV on average, and was about as often too wide as too narrow.", "r²SCAN+U+rVV10 can choose the wrong magnetic order, or give one to a crystal that really has none."], "caution": "Some of these results are doubtful; see the notes after them.", "values": {"curie_temperature_K": 76, "mean_field_temperature_K": 129, "curie_weiss_temperature_K": 104, "model_keeps_the_order": true, "magnon_bandwidth_meV": 118, "spin_wave_stiffness_meV_Å2": 31, "exchange_stiffness_pJ_per_m": 1.1, "mean_spins_with_what_they_induce_μB": {"Co": 1.0, "Mn1": 3.0, "Mn2": 3.0, "Mn3": 3.0}, "chief_couplings": [{"pair": "Co–Mn2", "distance_Å": 2.85, "neighbours": 4, "J_meV": 1.7}, {"pair": "Co–Mn2", "distance_Å": 2.85, "neighbours": 2, "J_meV": 1.3}, {"pair": "Mn1–Mn3", "distance_Å": 2.85, "neighbours": 4, "J_meV": 6.9}, {"pair": "Mn1–Mn3", "distance_Å": 2.85, "neighbours": 2, "J_meV": 2.1}, {"pair": "Mn2–Mn2", "distance_Å": 2.85, "neighbours": 2, "J_meV": 7.4}, {"pair": "Mn2–Mn2", "distance_Å": 2.85, "neighbours": 1, "J_meV": 2.3}, {"pair": "Mn3–Mn3", "distance_Å": 2.85, "neighbours": 2, "J_meV": 6.8}, {"pair": "Mn3–Mn3", "distance_Å": 2.85, "neighbours": 1, "J_meV": 2.7}, {"pair": "Mn1–Mn2", "distance_Å": 4.7, "neighbours": 4, "J_meV": 0.23}, {"pair": "Co–Mn1", "distance_Å": 4.7, "neighbours": 2, "J_meV": 0.26}, {"pair": "Mn2–Mn3", "distance_Å": 4.7, "neighbours": 2, "J_meV": 0.41}, {"pair": "Mn2–Mn3", "distance_Å": 4.7, "neighbours": 2, "J_meV": 0.36}, {"pair": "Co–Co", "distance_Å": 4.94, "neighbours": 2, "J_meV": 9.1}, {"pair": "Co–Co", "distance_Å": 4.94, "neighbours": 4, "J_meV": 3.0}, {"pair": "Mn1–Mn1", "distance_Å": 4.94, "neighbours": 2, "J_meV": -5.5}]}, "structure": {"cell": {"a": 4.944, "b": 8.564, "c": 8.955, "beta": 79.4}, "sites": [["Co", "2a", 0, 0, 0], ["Mn", "2d", 0, 0.5, 0.5], ["Mn", "4g", 0, 0.3333, 0], ["Mn", "4h", 0, 0.1667, 0.5], ["O", "4i", 0.2028, 0, 0.3922], ["O", "4i", 0.3663, 0, 0.8933], ["O", "8j", 0.1298, 0.1654, 0.1067], ["O", "8j", 0.2025, 0.3332, 0.3921]], "relaxed_in": "r²SCAN+U+rVV10 (U = 2.3 eV on Co and 1.7 eV on Mn)", "starting_structure": "a calculated one from the Alexandria database"}, "ground_state": {"method": "r²SCAN+U+rVV10", "program": "dft", "energy_above_hull_meV_per_atom": 97, "magnetic_order": "ferromagnetic"}, "notes_on_the_results": {"notes": ["The couplings are from the energies of collinear orders, with the relaxed crystal held. 24 runs were made, in cells of up to 36 atoms, of which 3 are left out, for moments that changed their sizes or directions. The k-meshes have 36 to 60 points.", "They are fitted to E = −Σ J e·e over pairs of unit vectors, so a positive J favours parallel spins. There are 16 couplings, out to 4.9 Å, which take in those of longer bonds. Of the couplings, 1 is too small to tell from none, and taken as none. The fit has no separate term for 5 bonds within that reach, the shortest at 4.94 Å, so their couplings are either missing or taken in by others. The fit misses the energies by 0.09 meV per spin, where those energies span 24 meV per spin.", "All of one atom's couplings add up to: Co +40.2, Mn1 +22.5, Mn2 +23.8, Mn3 +33.8 meV.", "In the model this order is stable against every small turn, so no spiral, canting or other order lies lower.", "In one direction its order has next to no stiffness, since its layers or chains are hardly coupled or since couplings cancel, and a lone layer or chain of such spins never quite orders. So the Monte Carlo's figure is only an estimate: the temperature at which the order spreads across the finite sample that was simulated, or across one of its layers. Whether and where the real crystal orders would depend on its anisotropy and on quantum fluctuations, which are left out.", "The magnons are from linear spin-wave theory without anisotropy. Their stiffness is the geometric mean of three principal values that run from 11 to 64 meV Å².", "With the same couplings, quantum spins that all had one S would have mean-field and Curie–Weiss temperatures (S + 1)/S times as large as these classical ones. But the model's moments differ in size, and if the real spins do too, no such factor holds."]}, "run_times": {"this_property": ["r²SCAN+U+rVV10 single point, 24 runs (spin-polarised): from 8 s (18 atoms, 60 k-points) to 25 s (36 atoms, 36 k-points) on 16 vCPUs (AMD EPYC), summing to 5.5 min.", "UppASD, classical Heisenberg Monte Carlo temperature scan with the model's ground state and spin waves (6 spins and 36 couplings per cell, supercells of some thousands of spins): 31 s on 16 vCPUs (AMD EPYC).", "Together these used 96 vCPU-minutes."]}}